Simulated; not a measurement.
{"formula": "Zr3Fe8Al", "space_group": "P3m1", "property": "orbital make-up of the electronic states", "method": {"name": "r²SCAN, with Löwdin's projections of the states", "program": "our DFT code", "known_error": "In our tests on 61 crystals, our DFT code and VASP agreed within 0.05 eV on a centre and 1 point on a share nine times in ten, but another choice of orbitals often changes a share by 10 to 60% of itself, and typically moves a centre by 0.1 eV, or by 0.3 for an early metal's d and 0.7 for a metal's p."}, "notes": ["Our DFT code projects the states on free atoms' orbitals, made orthogonal by Löwdin's method, and our own script averages over energy, so counts and shares are approximate.", "A shell's centre is the mean energy of the middle 80% of its filled states, over all its element's atoms, and its marks are the means around their 10% and 90% points. Its count includes its share of the bonds, so a formally empty shell has one too.", "Energies are from the Fermi level, and states are counted down to −12 eV, or −17 for Zr 4d and Al 3p. A shell may have gaps between its marks, so its centre is a mean and needn't be a level. Weight in a distant band can pull a mark far out, and the centre too.", "Densities of states are of both spins, and are converged to about 5%, except beside narrow peaks and in dips. Those at the Fermi level are averaged over about 0.1 eV, so beside a steep edge they take in its tail.", "The rest of the states lies in shells that aren't named, such as most elements' outer s, or in no orbital, as between the atoms. Most metals' empty p shells aren't projected on, so their neighbours' counts and shares take in part of that weight.", "The remaining notes are on the crystal's structure and ground state.", "r²SCAN puts the magnetic metals Cr, Fe and Co too low in energy beside many of their compounds, so one that has been made can seem unstable, most of all where that element is among its competing phases.", "r²SCAN can give a metal moments that are too large, or that the real one lacks, and can choose the wrong order."], "caution": "The crystal's structure or ground state is in some doubt; see the notes after the results.", "structure": {"cell": {"a": 4.961, "c": 8.084}, "sites": [["Zr", "1a", 0, 0, 0], ["Zr", "1a", 0, 0, 0.3841], ["Zr", "1b", "1/3", "2/3", 0.5193], ["Fe", "1c", "2/3", "1/3", 0.4444], ["Fe", "1c", "2/3", "1/3", 0.9435], ["Fe", "3d", 0.4982, 0.5018, 0.193], ["Fe", "3d", 0.8331, 0.1669, 0.698], ["Al", "1b", "1/3", "2/3", 0.8887]], "relaxed_in": "r²SCAN", "starting_structure": "a guess, made by putting other elements into another crystal's structure, and relaxing or resizing it with learned potentials"}, "values": {"filled_shells": {"Zr 4d": {"electrons_per_atom": 3.2, "centre_eV": -2.28, "lower_mark_eV": -4.5, "upper_mark_eV": -0.6}, "Fe 3d": {"electrons_per_atom": 6.8, "centre_eV": -2.37, "lower_mark_eV": -4.1, "upper_mark_eV": -0.8}, "Al 3p": {"electrons_per_atom": 2.6, "centre_eV": -3.19, "lower_mark_eV": -5.5, "upper_mark_eV": -0.8}}, "states_at_the_fermi_level_per_eV_per_atom": 0.47, "mean_states_per_eV_per_atom_in_ranges_from_the_fermi_level": {"−1.5 to 0 eV": 1.25, "−0.3 to 0 eV": 0.78, "0 to 0.3 eV": 0.52, "0 to 1.5 eV": 0.79}, "shares_at_the_fermi_level_percent": {"Fe 3d": 57, "Zr 4d": 19, "Al 3p": 5, "the rest": 19}, "states_at_the_fermi_level_per_eV_per_atom_of_its_element": {"Zr 4d": 0.37, "Fe 3d": 0.4, "Al 3p": 0.27}}, "ground_state": {"method": "r²SCAN", "program": "our DFT code", "energy_above_hull_meV_per_atom": 30, "magnetic_order": "ferrimagnetic"}, "notes_on_the_results": {"notes": ["Within 1.5 eV of the Fermi level the density of states, per eV and atom and averaged over about 0.1 eV, is highest (1.96) at −1.20 eV. Within 1.5 eV of the Fermi level it is lowest (0.46) at +0.05 eV.", "The remaining notes are on the crystal's structure and ground state.", "Another structure of this formula, one from the Materials Project in space group R3m, lies 17 meV per atom below the crystal."]}, "run_times": {"this_property": ["Our DFT code, r²SCAN single point with density of states (12 atoms, 320 k-points, 1,800-point k-mesh for the density of states, spin-polarised): 77 s on 16 vCPUs (AMD EPYC)."]}}